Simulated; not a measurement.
{"formula": "K2MoO4", "space_group": "C2/m", "property": "Seebeck coefficient against doping and temperature", "of": {"carriers": "electrons"}, "method": {"name": "Boltzmann equation at a constant relaxation time, on r²SCAN's bands with spin–orbit coupling", "program": "The DFT code and BoltzTraP2 26.3.1", "known_error": "In our only tests with gaps over 1 eV in r²SCAN, on three oxides and TiCoSb, whose gaps reach 2.2 eV, it fell short of all 14 measured coefficients, typically by a third."}, "notes": ["BoltzTraP2 interpolated the bands from 78 k-points that symmetry leaves distinct, and misses further points near the edges by about 1 meV.", "Each mass is that of one parabolic band with as many electrons and the same conductivity or Seebeck coefficient.", "While one sign of carrier conducts, the coefficient depends on how the relaxation time changes with energy, and not on its length. The second set of values has scattering in proportion to the density of states, which in doped crystals missed measurements by more, nearly always falling short, and sometimes had the wrong sign.", "Doping only moves the Fermi level in the static crystal's bands, which is crude at 10²¹ per cm³. Phonon drag and polarons are left out, and whether the crystal can be so doped or so heated isn't calculated.", "The remaining notes are on the crystal's structure and ground state.", "In a wide-gap oxide of Ti, V, Nb, Ta, Mo or W, the gap in r²SCAN is typically 0 to 15% below the measured edge of absorption, by our tests."], "caution": "Some of these results are doubtful; see the notes after them.", "structure": {"cell": {"a": 12.344, "b": 6.052, "c": 7.513, "beta": 115.57}, "sites": [["K", "4i", 0.01, 0, 0.2352], ["K", "4i", 0.3443, 0, 0.2521], ["Mo", "4i", 0.3246, 0, 0.7751], ["O", "4i", 0.1682, 0, 0.6188], ["O", "4i", 0.4122, 0, 0.6405], ["O", "8j", 0.1422, 0.2616, 0.0746]], "relaxed_in": "r²SCAN", "starting_structure": "a measured one from the Crystallography Open Database"}, "values": {"net_doping_per_cm3": [1e+18, 1e+19, 1e+20, 1e+21], "seebeck_coefficient_microvolt_per_K": {"300 K": [-664, -465, -268, -85], "600 K": [-743, -545, -347, -158], "900 K": [-795, -597, -399, -204]}, "seebeck_coefficient_with_scattering_by_density_of_states_microvolt_per_K": {"300 K": [-629, -431, -236, -46], "600 K": [-700, -502, -304, -106], "900 K": [-751, -553, -355, -157]}, "seebeck_coefficient_by_axis_microvolt_per_K": {"best conducting": {"300 K": [-664, -465, -268, -80], "600 K": [-740, -541, -344, -153], "900 K": [-793, -595, -397, -203]}, "second": {"300 K": [-663, -465, -268, -86], "600 K": [-741, -543, -345, -154], "900 K": [-788, -589, -391, -195]}, "third": {"300 K": [-654, -457, -277, -270], "600 K": [-877, -679, -483, -294], "900 K": [-906, -708, -509, -310]}}, "conductivity_over_relaxation_time_1e18_per_ohm_m_s": {"300 K": [0.008, 0.08, 0.79, 6.3], "600 K": [0.0047, 0.047, 0.46, 3.8], "900 K": [0.0028, 0.028, 0.27, 2.4]}, "conductivity_over_relaxation_time_by_axis_1e18_per_ohm_m_s": {"best conducting": {"300 K": [0.013, 0.13, 1.3, 10], "600 K": [0.0078, 0.078, 0.76, 6.1], "900 K": [0.0045, 0.045, 0.44, 3.8]}, "second": {"300 K": [0.01, 0.1, 1.0, 8.1], "600 K": [0.0061, 0.061, 0.6, 4.8], "900 K": [0.0035, 0.035, 0.34, 3.0]}, "third": {"300 K": [0.00027, 0.0027, 0.024, 0.21], "600 K": [0.00032, 0.0032, 0.032, 0.34], "900 K": [0.00033, 0.0033, 0.033, 0.34]}}, "fermi_level_above_the_conduction_band_bottom_eV": {"300 K": [-0.14, -0.08, -0.02, 0.07], "600 K": [-0.35, -0.23, -0.11, 0.02], "900 K": [-0.59, -0.41, -0.23, -0.04]}, "conductivity_mass_in_electron_masses": {"300 K": [3.5, 3.5, 3.6, 4.5], "600 K": [6.0, 6.0, 6.1, 7.5], "900 K": [10, 10, 10, 12]}, "seebeck_mass_in_electron_masses": {"300 K": [3.7, 3.7, 3.7, 3.0], "600 K": [3.5, 3.5, 3.4, 3.3], "900 K": [3.5, 3.5, 3.4, 3.3]}, "highest_power_factor_over_relaxation_time_1e10_W_per_m_K2_s": {"300 K": 7.0, "600 K": 9.7, "900 K": 9.9}, "doping_at_that_power_factor_per_cm3": {"300 K": 3e+20, "600 K": 7e+20, "900 K": 1e+21}, "seebeck_coefficient_at_that_power_factor_microvolt_per_K": {"300 K": -175, "600 K": -188, "900 K": -204}, "gap_of_these_bands_eV": 4.78}, "ground_state": {"method": "r²SCAN", "program": "dft", "energy_above_hull_meV_per_atom": 0, "magnetic_order": "none"}, "notes_on_the_results": {"notes": ["The bands have a gap of 4.78 eV, against a gap of 4.78 eV without spin–orbit coupling.", "Within 0.3 eV of their bottom, the conduction bands have minima at the zone-boundary point k = (0, 0, 0.5) (one valley), at a point near k = (0.01, 0.51, 0) (2 valleys, 0.13 eV higher), at Γ (one valley, 0.16 eV higher) and at the zone-boundary point k = (0, 0, 0.5) (one valley, 0.21 eV higher). Here k is in the reciprocal axes of the conventional cell. Valleys with a barrier of under 15 meV between them count as one.", "The values without an axis are for grains of all orientations side by side. In so low a symmetry the axes are the conductivity's principal ones, which are found anew at each doping and temperature. It can conduct under 5% as well along the third as it does at best, so the coefficient there is of little use.", "The highest power factor is sought among the dopings of 10¹⁷ to 10²¹ per cm³ that give the coefficient the carriers' own sign, and leave the Fermi level within 0.5 eV of the gap. At 900 K it is still rising at one of those limits."]}, "run_times": {"this_property": ["r²SCAN+SOC single point with band energies, 2 runs (14 atoms, 36 k-points): 19 s (bands at 55 k-points) and 21 s (bands at 63 k-points) on 16 vCPUs (AMD EPYC).", "BoltzTraP2, band interpolation and Boltzmann transport (14 atoms, 17 bands, 78 irreducible k-points): 6 s on 4 vCPUs (AMD EPYC).", "BoltzTraP2, band interpolation and search for valleys (14 atoms, 17 bands, 78 irreducible k-points): 3 s on 4 vCPUs (AMD EPYC).", "Together these used 11 vCPU-minutes."]}}